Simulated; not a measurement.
{"formula": "Rb3Ce2HfSe6", "space_group": "C2/m", "property": "relaxed structure and formation energy", "method": {"name": "r²SCAN+rVV10", "program": "dft", "known_error": "On compounds with a large volume per atom in our tests, it missed measured formation enthalpies by 0.06 eV per atom and volumes by 1.7% on average. Its competing phases and elements may have used any of our builds. Put on one zero, their energies agreed within 0.13 meV per atom in nine of ten, but about one magnetic run in fifty ended in another state."}, "notes": ["A learned potential took the relaxation's first steps, and DFT finished it. No distortion of lower symmetry was looked for, except any that an order of spins or orbitals brings, so the crystal may be unstable against one.", "The values with spin–orbit coupling rest on a further run, with no atom moved and the spins started along c. All the others leave it out.", "The hull is built from a list of measured and predicted phases of these elements, in the same method. Most of those were relaxed by a learned potential and then loosely by DFT, which in a few left the potential's cell as it was.", "In our tests the cohesive energies of 22 transition metals missed by 0.4 eV per atom on average, and a compound carries its elements' errors in proportion.", "The states at the Fermi level are averaged over about 0.1 eV.", "A label such as Rb1 counts that element's sites, in the structure's order.", "The formation energy is relative to bcc Rb, fcc Ce, hcp Hf and trigonal Se.", "Our list of phases has no other structure of this formula, so none was compared.", "r²SCAN leaves the 4f electron of trivalent Ce at the Fermi level, which can make an insulator a metal. A partly filled 4f shell has several states in r²SCAN, and a calculation can end in one that is up to 0.1 eV per atom above the lowest.", "r²SCAN+rVV10 can give a metal moments that are too large, or that the real one lacks, and can choose the wrong order.", "The moment on Ce is the spin alone, without the orbital moment, which opposes the spin and is usually larger."], "caution": "Some of these results are doubtful; see the notes after them.", "values": {"formation_energy_eV_per_atom": -1.802, "energy_above_hull_meV_per_atom": 49, "cohesive_energy_eV_per_atom": 4.64, "band_gap_eV": 0.0, "states_at_fermi_level_per_eV_per_atom": 0.51, "unenhanced_sommerfeld_coefficient_mJ_per_K2_per_mol_of_atoms": 1.2, "density_g_per_cm3": 5.39, "volume_Å3_per_atom": 30.52, "magnetic_order": "antiferromagnetic", "kind_of_order_is_decided_in_this_method": false, "net_moment_μB_per_formula_unit": 0.0, "formation_energy_with_spin_orbit_eV_per_atom": -1.799, "band_gap_with_spin_orbit_eV": 0.0, "states_at_fermi_level_with_spin_orbit_per_eV_per_atom": 0.5, "dimensions_of_bonding": 3, "is_polar": false, "nearest_neighbours_Å": {"Hf–Se": 2.74, "Ce–Se": 2.99, "Rb–Se": 3.34}, "neighbours": {"Rb1": "6 Se (4 at 3.34 and 2 at 3.54 Å) [RbSe₆ octahedron, angles 71 to 109°]", "Rb2": "6 Se (2 at 3.35, 2 at 3.38 and 2 at 3.49 Å) [RbSe₆ octahedron, angles 70 to 106°]", "Ce": "6 Se at 2.99 Å [CeSe₆ octahedron, angles 80 to 95°]", "Hf": "6 Se (4 at 2.74 and 2 at 2.75 Å) [HfSe₆ octahedron]", "Se1": "1 Hf at 2.75 Å, 2 Ce at 2.99 Å and 3 Rb (2 at 3.38 and 1 at 3.54 Å)", "Se2": "1 Hf at 2.74 Å, 2 Ce at 2.99 Å and 3 Rb (1 at 3.34, 1 at 3.35 and 1 at 3.49 Å)"}, "lowest_mixture_of_other_formulas": [{"formula": "RbCeSe2", "space_group": "R-3m", "share_of_atoms": 0.667, "formation_energy_eV_per_atom": -2.017, "structure_is_from": "the Materials Project"}, {"formula": "Rb2HfSe3", "space_group": "Pnma", "share_of_atoms": 0.25, "formation_energy_eV_per_atom": -1.569, "structure_is_from": "Alexandria"}, {"formula": "HfSe", "space_group": "P-6m2", "share_of_atoms": 0.083, "formation_energy_eV_per_atom": -1.375, "structure_is_by_analogy": true}], "energy_above_that_mixture_meV_per_atom": 49}, "structure": {"cell": {"a": 7.316, "b": 12.671, "c": 8.272, "beta": 107.23}, "sites": [["Rb", "2a", 0, 0, 0], ["Rb", "4g", 0, 0.3268, 0], ["Ce", "4h", 0, 0.1659, 0.5], ["Hf", "2d", 0, 0.5, 0.5], ["Se", "4i", 0.261, 0, 0.7012], ["Se", "8j", 0.2197, 0.3465, 0.6986]], "relaxed_in": "r²SCAN+rVV10", "before_relaxation": {"source": "a calculated one from the Alexandria database", "space_group": "C2/m", "cell": {"a": 7.342, "b": 12.717, "c": 8.395, "beta": 107.03}, "sites": [["Rb", "2a", 0, 0, 0], ["Rb", "4g", 0, 0.3292, 0], ["Ce", "4h", 0, 0.1662, 0.5], ["Hf", "2d", 0, 0.5, 0.5], ["Se", "4i", 0.2574, 0, 0.6974], ["Se", "8j", 0.22, 0.3453, 0.696]]}}, "notes_on_the_results": {"notes": ["Through its 6 Se, Ce shares edges with 3 Ce and 3 Hf. Through its 6 Se, Hf shares edges with 6 Ce. That count leaves out Rb.", "The magnetic order is undecided, since the lowest states are too close to rank with confidence.", "Its Fermi level lies about 0.3 eV above a gap of about 0.4 eV, with 2 electrons between them for every 24 atoms."]}, "run_times": {"relaxation_and_ground_state": ["The learned potential PET-MAD, first guess at the structure, which DFT may not use (12 atoms): 19 s on 4 vCPUs (AMD EPYC).", "r²SCAN+rVV10 single point (12 atoms, 30 k-points, spin-polarised): 4.5 min on 4 vCPUs (Intel Xeon).", "r²SCAN+rVV10 single point, 13 runs (spin-polarised): from 23 s (12 atoms, 160 k-points, light settings) to 14 min (24 atoms, 80 k-points, light settings) on 16 vCPUs, summing to 41 min.", "r²SCAN+rVV10 relaxation, 4 runs (spin-polarised): from 2.1 min (12 atoms, 240 k-points, 4 steps) to 18 min (24 atoms, 120 k-points, 4 steps) on 16 vCPUs, summing to 32 min.", "r²SCAN+rVV10 single point, 3 runs (light settings): from 10 s (12 atoms, 180 k-points) to 45 s (24 atoms, 90 k-points, spin-polarised) on 16 vCPUs, summing to 91 s.", "r²SCAN+rVV10 single point with band energies (24 atoms, 120 k-points, bands at 120 k-points, spin-polarised): 9.0 min on 16 vCPUs (Intel Xeon).", "r²SCAN+rVV10 single point with density of states (24 atoms, 30 k-points, 240-point k-mesh for the density of states, spin-polarised): 20 min on 16 vCPUs (Intel Xeon).", "r²SCAN+rVV10+SOC single point with density of states (24 atoms, 30 k-points, 240-point k-mesh for the density of states): 57 min on 16 vCPUs (Intel Xeon).", "Together these used 43 vCPU-hours."]}}